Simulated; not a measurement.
{"material": "amorphous SiO₂/largely crystalline HfO₂ with an oxide layer of 75% W and 25% Ge", "family": "dipole layers between amorphous silica and largely crystalline hafnia", "design": {"dopant": "W", "codopant": "Ge", "share": 25}, "added_cations_1e14_per_cm2": {"Ge": 1.81, "W": 5.44}, "method": "Learned potentials made this structure. NEP89 quenched the two films, and PET-MAD relaxed them, and then, with every mass set to 25 u, melted the middle of the stack at 5000 K, held it at 3200 K for 4.5 ps, cooled it to 1400 K in 9 ps and then to 100 K, and relaxed it. r²SCAN at 500 eV (PAW, Γ point, dipole correction) then relaxed it for up to 12 steps, towards 0.12 eV/Å. Atoms tagged 0 stayed where the potentials put them, and those tagged 2 moved as one body. The undoped stacks' and crystalline oxides' values were calculated beforehand in the DFT code, with the same PAW files. A threshold shift is the vacuum step of a blank, which is the same stack with a layer of HfO₂, less this stack's.", "check_against_measurements": "This method missed its check: for six elements, differences between mean shifts were 0.32 V off, where 0.25 was allowed and predicting no change gives 0.44. That supports a large change's direction, and not its size. The other quantities are unchecked. No measured shift was compared for Ge. No measured shift was compared for W.", "limits": "There is no silicon channel, gate metal or fixed charge, and the layer was put at the interface by hand. The potentials have no explicit long-range electrostatics. PET-MAD's energies favour large dipoles more than r²SCAN's do, so it probably exaggerates differences between layers. The slab's free faces can set its gap. The melt's height is fixed by an assumed volume for each oxide, which the added thickness mostly repeats.", "note": "This is one small glass. Its step scatters from glass to glass by 0.6 to 1.2 V, depending on the layer, so only the mean of many is a prediction. A state's shares are as the DFT code divides it among the atoms, and another division would give other shares.", "zero_of_the_shifts": "The blank only adds HfO₂ to HfO₂, which should shift nothing, yet its vacuum step lies 0.26 ± 0.05 V from that of the stack with no layer, for an unknown cause. So the zero of these shifts is unsure by about that much, and those from the blank were mostly more negative than the measured ones.", "threshold_shift_of_all_cells_V": {"mean": -0.291, "standard_error": 0.09, "cells": 120, "mean_from_the_stack_with_no_layer": -0.028}, "r2SCAN": {"vacuum_step_hafnia_less_silica_eV": -2.001, "slab_gap_eV": 2.479, "highest_filled_state_shares": {"Si": 0.04, "O": 0.96, "Hf": 0.0, "W": 0.01, "Ge": 0.0}, "lowest_empty_state_shares": {"Si": 0.01, "O": 0.39, "Hf": 0.03, "W": 0.57, "Ge": 0.0}, "threshold_shift_V": 0.375, "largest_force_left_eV_per_angstrom": 0.449, "dopants": {"Ge": {"effective_coordination_number": 3.96, "oxygen_bond_angstrom": 1.741, "share_of_its_oxygens_on_Si": 0.5, "share_of_its_oxygens_on_Hf": 0.25}, "W": {"effective_coordination_number": 4.29, "oxygen_bond_angstrom": 1.816, "share_of_its_oxygens_on_Si": 0.23, "share_of_its_oxygens_on_Hf": 0.46}}, "Si_O_Si_bridges": 42, "oxygens_on_one_Si": 13, "O_O_bonds": 0}, "structure_from_the_learned_potentials": {"cell_angstrom": [10.5, 10.5, 30.0], "elements": "Si Si O O Si O O Si O Si Si Si O O O O Si Si O O O O Si O O O O O Si O Si O O O O O Si O Si O Si O O O O O O O O O Si O Si Si Si Si O Si O O O O O Si Si O O O O O O Si O O O O O O Hf O O O O O Hf O O Hf O Hf O O Hf O O O Hf Hf O Hf Hf O O Hf O O O O Hf Hf O Hf Hf Hf O O O O Hf O O O O O O O Hf O Hf Hf O O Hf O O O O Hf Hf Hf O Hf O O W W O W O O O O O O O Ge O O W O O Ge O W O O O O W O O O O O", "tags": "100111101110010111010010101001011010100111000111111010001110000100111010112212212112222221111121121222211212222121211112221111112122212121211122111111111111111111111111111111", "positions_angstrom": [[4.401, 5.911, 13.164], [10.06, 7.42, 6.153], [2.42, 7.739, 7.292], [3.66, 8.103, 9.656], [5.302, 0.09, 17.689], [0.768, 3.553, 9.253], [6.726, 4.914, 10.321], [6.4, 3.985, 6.7], [4.167, 0.783, 10.049], [1.721, 2.152, 14.073], [9.0, 1.894, 11.116], [7.18, 6.887, 5.847], [9.618, 8.591, 7.205], [2.268, 1.426, 12.79], [2.889, 2.609, 8.216], [0.495, 9.36, 9.345], [10.457, 4.266, 10.406], [7.849, 4.134, 9.443], [6.654, 5.325, 5.757], [0.192, 6.543, 13.255], [2.307, 5.9, 5.496], [6.117, 7.909, 5.117], [5.367, 4.198, 10.804], [0.992, 3.598, 6.69], [5.773, 2.647, 10.542], [8.722, 7.001, 5.288], [9.752, 8.043, 11.152], [6.251, 1.048, 8.264], [8.091, 9.01, 7.57], [5.018, 4.653, 12.305], [3.432, 8.661, 8.142], [1.848, 0.72, 10.51], [2.591, 9.452, 19.22], [0.709, 1.144, 8.137], [8.23, 2.562, 9.81], [4.889, 4.062, 7.269], [0.425, 7.016, 11.68], [2.571, 5.163, 7.97], [4.986, 8.916, 5.742], [1.833, 7.728, 11.522], [1.518, 0.086, 9.068], [9.472, 0.355, 10.868], [0.806, 8.001, 5.249], [0.138, 6.085, 6.914], [6.625, 2.439, 6.119], [3.559, 7.116, 16.67], [6.557, 0.31, 10.924], [5.168, 6.077, 14.602], [10.123, 3.04, 11.434], [9.172, 4.977, 9.742], [3.369, 8.131, 11.266], [2.778, 10.134, 8.135], [9.591, 9.376, 10.155], [1.266, 2.675, 8.025], [3.678, 4.028, 8.336], [6.469, 0.862, 6.639], [4.117, 4.456, 9.826], [3.201, 0.668, 11.488], [6.038, 2.72, 13.795], [7.447, 4.266, 7.899], [7.717, 10.283, 6.583], [4.834, 8.659, 7.348], [3.55, 8.438, 5.055], [5.687, 1.168, 9.806], [1.484, 5.181, 6.745], [7.299, 7.582, 7.333], [0.708, 5.534, 11.036], [8.271, 9.289, 9.174], [8.801, 8.928, 16.095], [5.354, 0.035, 5.714], [3.47, 9.605, 11.862], [2.321, 7.546, 5.677], [10.383, 5.321, 18.644], [0.207, 2.272, 19.82], [3.6, 4.298, 24.894], [6.045, 7.792, 24.942], [8.182, 0.757, 21.198], [6.365, 6.04, 23.13], [7.482, 0.792, 23.409], [4.517, 1.545, 17.681], [3.644, 6.037, 22.933], [9.989, 0.45, 17.495], [2.479, 7.9, 21.315], [8.898, 9.54, 22.933], [7.482, 4.291, 23.416], [8.852, 7.793, 24.89], [3.598, 0.793, 24.885], [2.233, 7.789, 23.411], [6.04, 0.788, 24.934], [1.284, 4.132, 19.716], [5.015, 0.822, 20.864], [7.97, 6.411, 19.101], [8.903, 9.399, 20.815], [7.6, 7.808, 21.246], [8.846, 0.794, 24.886], [8.051, 1.88, 12.432], [1.255, 7.898, 19.705], [10.146, 6.04, 24.519], [5.253, 9.508, 18.917], [2.233, 4.292, 23.416], [4.898, 9.538, 24.513], [6.364, 2.542, 23.127], [1.118, 9.541, 23.131], [8.364, 1.585, 17.388], [8.443, 4.447, 13.939], [6.044, 4.287, 24.945], [2.235, 6.049, 19.476], [8.892, 2.546, 22.933], [4.895, 6.039, 24.521], [2.23, 0.792, 23.414], [3.643, 2.548, 22.935], [8.869, 5.949, 20.807], [7.485, 7.79, 23.415], [4.091, 2.559, 20.935], [1.114, 6.04, 23.124], [2.462, 0.792, 21.221], [10.163, 7.542, 20.848], [1.567, 3.776, 17.539], [8.87, 2.695, 20.77], [8.85, 4.298, 24.891], [3.646, 9.538, 22.929], [1.113, 2.541, 23.124], [2.848, 2.623, 19.248], [4.978, 7.77, 20.876], [5.044, 6.238, 18.8], [4.984, 4.278, 20.729], [1.463, 0.752, 19.476], [4.547, 1.232, 12.416], [10.145, 9.54, 24.52], [3.921, 5.96, 20.684], [0.795, 7.788, 24.941], [0.789, 0.792, 24.943], [4.895, 2.541, 24.52], [4.165, 4.204, 17.041], [0.793, 4.288, 24.941], [10.21, 4.413, 20.951], [3.602, 7.791, 24.884], [3.975, 9.588, 20.785], [10.144, 2.541, 24.518], [5.38, 5.968, 16.657], [7.713, 4.29, 21.314], [6.361, 7.667, 19.357], [6.369, 9.539, 23.122], [8.892, 6.042, 22.933], [8.693, 7.885, 17.429], [3.2, 8.677, 15.918], [6.688, 4.425, 16.223], [10.32, 4.954, 16.898], [1.035, 5.575, 15.658], [3.371, 8.451, 14.262], [8.056, 1.981, 15.426], [6.806, 0.415, 17.326], [8.102, 9.001, 18.894], [6.692, 7.454, 17.16], [8.023, 2.583, 18.992], [0.771, 0.358, 16.344], [1.449, 9.237, 16.126], [0.628, 1.165, 14.835], [3.136, 2.784, 17.178], [4.37, 7.124, 12.07], [0.969, 3.569, 13.815], [1.228, 5.292, 13.903], [9.566, 3.391, 16.724], [6.321, 1.064, 12.657], [10.418, 7.865, 18.026], [1.977, 1.052, 17.431], [4.488, 9.864, 16.419], [2.506, 4.223, 21.31], [7.32, 3.486, 14.8], [2.876, 5.516, 13.537], [9.006, 6.13, 16.527], [6.538, 10.287, 13.747], [0.179, 9.865, 20.058], [2.808, 2.469, 15.376]]}, "structure_after_r2SCAN": {"cell_angstrom": [10.5, 10.5, 30.0], "elements": "Si Si O O Si O O Si O Si Si Si O O O O Si Si O O O O Si O O O O O Si O Si O O O O O Si O Si O Si O O O O O O O O O Si O Si Si Si Si O Si O O O O O Si Si O O O O O O Si O O O O O O Hf O O O O O Hf O O Hf O Hf O O Hf O O O Hf Hf O Hf Hf O O Hf O O O O Hf Hf O Hf Hf Hf O O O O Hf O O O O O O O Hf O Hf Hf O O Hf O O O O Hf Hf Hf O Hf O O W W O W O O O O O O O Ge O O W O O Ge O W O O O O W O O O O O", "tags": "100111101110010111010010101001011010100111000111111010001110000100111010112212212112222221111121121222211212222121211112221111112122212121211122111111111111111111111111111111", "positions_angstrom": [[4.491, 5.988, 13.042], [10.06, 7.42, 6.153], [2.42, 7.739, 7.292], [3.754, 8.119, 9.619], [5.566, 0.108, 17.36], [0.822, 3.556, 9.285], [6.736, 4.79, 10.305], [6.4, 3.985, 6.7], [4.225, 0.628, 10.076], [1.925, 2.33, 13.853], [8.94, 1.804, 11.112], [7.18, 6.887, 5.847], [9.618, 8.591, 7.205], [2.607, 1.836, 12.517], [2.889, 2.609, 8.216], [0.509, 9.367, 9.373], [10.439, 4.139, 10.459], [7.868, 4.063, 9.422], [6.654, 5.325, 5.757], [0.34, 6.748, 13.303], [2.307, 5.9, 5.496], [6.117, 7.909, 5.117], [5.377, 4.116, 10.812], [0.992, 3.598, 6.69], [5.685, 2.526, 10.682], [8.722, 7.001, 5.288], [9.758, 7.988, 11.121], [6.251, 1.048, 8.264], [8.091, 9.01, 7.57], [5.113, 4.672, 12.296], [3.432, 8.661, 8.142], [1.854, 0.84, 10.438], [2.894, 9.441, 18.887], [0.709, 1.144, 8.137], [8.184, 2.478, 9.795], [4.889, 4.062, 7.269], [0.401, 6.953, 11.657], [2.571, 5.163, 7.97], [4.986, 8.916, 5.742], [1.862, 7.371, 11.209], [1.516, 0.097, 9.059], [9.435, 0.271, 10.93], [0.806, 8.001, 5.249], [0.138, 6.085, 6.914], [6.625, 2.439, 6.119], [3.802, 7.151, 16.538], [6.647, 0.236, 10.889], [5.288, 6.209, 14.44], [10.115, 2.875, 11.42], [9.199, 4.875, 9.737], [3.298, 8.08, 11.168], [2.778, 10.134, 8.135], [9.59, 9.337, 10.152], [1.266, 2.675, 8.025], [3.678, 4.028, 8.336], [6.469, 0.862, 6.639], [4.135, 4.402, 9.834], [3.189, 0.622, 11.42], [5.93, 2.465, 13.743], [7.447, 4.266, 7.899], [7.717, 10.283, 6.583], [4.834, 8.659, 7.348], [3.55, 8.438, 5.055], [5.725, 1.099, 9.825], [1.484, 5.181, 6.745], [7.299, 7.582, 7.333], [0.534, 5.346, 11.318], [8.277, 9.276, 9.17], [9.108, 8.817, 15.762], [5.354, 0.035, 5.714], [2.968, 9.525, 11.78], [2.321, 7.546, 5.677], [10.511, 5.211, 18.514], [0.494, 2.225, 19.555], [3.916, 4.27, 24.584], [6.361, 7.764, 24.632], [8.482, 0.722, 20.892], [6.681, 6.012, 22.82], [7.798, 0.764, 23.1], [4.739, 1.541, 17.396], [3.96, 6.009, 22.624], [10.134, 0.474, 17.062], [2.77, 7.89, 20.994], [9.214, 9.512, 22.623], [7.798, 4.263, 23.106], [9.168, 7.764, 24.58], [3.914, 0.765, 24.575], [2.549, 7.761, 23.101], [6.356, 0.76, 24.625], [1.54, 4.101, 19.501], [5.316, 0.814, 20.568], [8.211, 6.39, 18.814], [9.207, 9.364, 20.496], [7.902, 7.792, 20.937], [9.162, 0.766, 24.576], [7.975, 1.885, 12.415], [1.543, 7.887, 19.384], [10.462, 6.012, 24.209], [5.565, 9.538, 18.601], [2.549, 4.263, 23.106], [5.214, 9.51, 24.203], [6.68, 2.514, 22.817], [1.434, 9.513, 22.822], [8.591, 1.685, 16.976], [8.176, 4.534, 13.263], [6.36, 4.259, 24.635], [2.479, 6.021, 19.202], [9.208, 2.517, 22.623], [5.211, 6.01, 24.211], [2.546, 0.764, 23.104], [3.959, 2.52, 22.625], [9.191, 5.896, 20.477], [7.801, 7.762, 23.105], [4.403, 2.557, 20.636], [1.43, 6.011, 22.814], [2.764, 0.747, 20.925], [10.462, 7.529, 20.542], [1.849, 3.845, 17.35], [9.154, 2.653, 20.452], [9.166, 4.27, 24.581], [3.962, 9.51, 22.619], [1.429, 2.512, 22.814], [3.112, 2.592, 18.991], [5.27, 7.778, 20.594], [5.309, 6.247, 18.546], [5.281, 4.274, 20.418], [1.768, 0.731, 19.187], [4.591, 0.583, 12.521], [10.461, 9.511, 24.21], [4.2, 5.955, 20.375], [1.111, 7.76, 24.631], [1.105, 0.764, 24.633], [5.211, 2.512, 24.21], [4.458, 4.208, 16.853], [1.109, 4.26, 24.632], [10.525, 4.345, 20.788], [3.918, 7.763, 24.574], [4.273, 9.586, 20.476], [10.46, 2.513, 24.208], [5.625, 5.973, 16.41], [8.017, 4.268, 20.994], [6.646, 7.675, 19.074], [6.685, 9.511, 22.812], [9.208, 6.014, 22.623], [8.948, 7.824, 17.124], [3.401, 8.682, 15.75], [6.852, 4.413, 15.769], [10.564, 4.967, 16.727], [1.296, 5.708, 15.577], [3.561, 8.405, 14.104], [8.394, 2.19, 15.028], [7.042, 0.495, 16.938], [8.401, 8.981, 18.568], [6.958, 7.443, 16.879], [8.352, 2.604, 18.651], [0.99, 0.399, 16.016], [1.652, 9.265, 15.933], [0.962, 1.143, 14.469], [3.381, 2.821, 16.948], [4.42, 7.195, 11.962], [1.038, 3.686, 13.752], [1.348, 5.41, 13.808], [9.965, 3.369, 16.43], [6.345, 0.821, 12.689], [10.683, 7.703, 17.717], [2.157, 1.115, 17.137], [4.724, 9.876, 16.126], [2.832, 4.2, 21.021], [7.363, 3.457, 14.312], [2.993, 5.531, 13.426], [9.171, 6.017, 16.285], [6.827, 10.088, 13.739], [0.457, 9.833, 19.669], [3.011, 2.61, 15.147]]}, "run_times": ["melt and quench of 2 cells with the learned potential PET-MAD, 64 runs (174 atoms): 2,269 to 6,109 s each on 4 vCPUs (AMD EPYC, Intel Xeon).", "r²SCAN relaxation, 127 runs (174 atoms): 127 to 1,361 s each on 16 vCPUs (AMD EPYC, Intel Xeon).", "HSE06 single point, 4 runs (174 atoms): 421 to 807 s each on 16 vCPUs (AMD EPYC, Intel Xeon)."]}